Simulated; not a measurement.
{"formula": "La5NiFe4O15", "space_group": "C2/m", "property": "magnetic ground state among collinear orders", "method": {"name": "r²SCAN+U (U = 2.4 eV on Ni and 2.5 eV on Fe)", "program": "dft", "known_error": "On oxides and halides with a U in our tests, it told rightly whether a magnet has a net moment or is an antiferromagnet in 158 of 184, missed measured ordered moments by 0.3 μB on average, and gave an order to 10 of 11 that really have none. Its competing phases and elements may have used any of our builds. Put on one zero, their energies agreed within 0.13 meV per atom in nine of ten, but about one magnetic run in fifty ended in another state."}, "notes": ["The moments are spins alone, and a site's is that within a sphere whose radius is about 0.4 of its atom's shortest bond.", "A label such as Fe1 counts that element's sites, in the structure's order.", "The polarisation is averaged over about 0.1 eV."], "caution": "Some of these results are doubtful; see the notes after them.", "structure": {"cell": {"a": 39.487, "b": 5.511, "c": 5.582, "beta": 98.27}, "sites": [["La", "4i", 0.0505, 0, 0.5428], ["La", "4i", 0.1513, 0, 0.6604], ["La", "4i", 0.2499, 0, 0.7446], ["La", "4i", 0.3486, 0, 0.8528], ["La", "4i", 0.4495, 0, 0.94], ["Ni", "4i", 0.2997, 0, 0.2997], ["Fe", "2a", 0, 0, 0], ["Fe", "2d", 0, 0.5, 0.5], ["Fe", "4i", 0.1005, 0, 0.1007], ["Fe", "4i", 0.2005, 0, 0.2029], ["Fe", "4i", 0.3993, 0, 0.3962], ["O", "4i", 0.0503, 0, 0.9687], ["O", "4i", 0.1509, 0, 0.232], ["O", "4i", 0.2503, 0, 0.1762], ["O", "4i", 0.3492, 0, 0.4273], ["O", "4i", 0.4495, 0, 0.3662], ["O", "8j", 0.0092, 0.2501, 0.2595], ["O", "8j", 0.0916, 0.25, 0.3433], ["O", "8j", 0.1097, 0.2498, 0.8615], ["O", "8j", 0.1925, 0.2467, 0.948], ["O", "8j", 0.2087, 0.2474, 0.4549]], "relaxed_in": "r²SCAN+U (U = 2.4 eV on Ni and 2.5 eV on Fe)", "starting_structure": "a calculated one from the Materials Project"}, "values": {"magnetic_order": "ferrimagnetic", "kind_of_order_is_decided_in_this_method": true, "net_moment_μB_per_formula_unit": 6.0, "magnetisation_T": 0.23, "site_moments_μB": {"Ni": 1.47, "Fe1": 3.91, "Fe2": -3.91, "Fe3": -3.91, "Fe4": 3.74, "Fe5": 3.9, "O3": 0.04, "O4": 0.07, "O9": 0.06, "O10": 0.07}, "spin_polarisation_at_fermi_level_percent": 100, "whole_band_gap_of_the_insulating_spin_eV": 2.2, "list_of_orders": [{"order": "the ground state's order (spins opposed in none of the Fe4–Ni pairs at 3.87 Å, none of the Fe5–Ni pairs at 3.89 Å, all of the Fe3–Fe5 pairs at 3.93 Å, all of the Fe1–Fe2 pairs at 3.93 Å and all of the Fe3–Fe4 pairs at 3.93 Å)", "energy_meV_per_magnetic_atom": -118}, {"order": "spins opposed in all of the Fe4–Ni pairs at 3.87 Å, none of the Fe5–Ni pairs at 3.89 Å, all of the Fe3–Fe5 pairs at 3.93 Å, all of the Fe1–Fe2 pairs at 3.93 Å and all of the Fe3–Fe4 pairs at 3.93 Å", "energy_meV_per_magnetic_atom": -111}, {"order": "spins opposed in none of the Fe4–Ni pairs at 3.87 Å, all of the Fe5–Ni pairs at 3.89 Å, all of the Fe3–Fe5 pairs at 3.93 Å, all of the Fe1–Fe2 pairs at 3.93 Å and none of the Fe3–Fe4 pairs at 3.93 Å", "energy_meV_per_magnetic_atom": -109}, {"order": "spins opposed in all of the Fe4–Ni pairs at 3.87 Å, all of the Fe5–Ni pairs at 3.89 Å, all of the Fe3–Fe5 pairs at 3.93 Å, all of the Fe1–Fe2 pairs at 3.93 Å and all of the Fe3–Fe4 pairs at 3.93 Å", "energy_meV_per_magnetic_atom": -43}, {"order": "parallel spins", "energy_meV_per_magnetic_atom": 0}, {"order": "Fe opposed to Ni (spins opposed in all of the Fe4–Ni pairs at 3.87 Å, all of the Fe5–Ni pairs at 3.89 Å, none of the Fe3–Fe5 pairs at 3.93 Å, none of the Fe1–Fe2 pairs at 3.93 Å and none of the Fe3–Fe4 pairs at 3.93 Å)", "energy_meV_per_magnetic_atom": 39}]}, "ground_state": {"method": "r²SCAN+U", "program": "dft", "energy_above_hull_meV_per_atom": 10}, "notes_on_the_results": {"notes": ["By their coarse meshes of k-points, the list's energies can be several meV off.", "Spins are parallel out to 3.89 Å, and opposed in all of the Fe3–Fe4 pairs at 3.91 Å and in all of the Fe3–Fe5 pairs at 3.91 Å. The pairs that O bridges at over 140° are Fe–O–Ni at 3.87 to 3.93 Å (154 to 162°), all parallel; and Fe–O–Fe at 3.92 Å (154 to 160°), all opposed.", "This is the lowest state found from 76 collinear starts. The list's distances and energies, per Ni or Fe atom, are from rougher runs with fewer k-points, on the structure relaxed from parallel spins. With the two compared states relaxed and with the full k-points, this state lies 135 meV per Ni or Fe atom below parallel spins. The list leaves out further states, from −106 up.", "The electrons with a U may settle in several states, and this is the lowest that a search found in this cell.", "The ground state's Fermi level lies about 0.9 eV below a gap of about 0.8 eV, with 2 holes between them for every 50 atoms. It is a half-metal, with its gap in the minority spin.", "The crystal comes out as a metal with its U, which suits insulators: a U favours moments, and an order of charges or orbitals that would open a gap can be missed."]}}